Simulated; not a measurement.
{"formula": "TiCoCuGa", "space_group": "F-43m", "property": "plasma frequency and Fermi velocity", "method": {"name": "r²SCAN", "program": "The DFT code and BoltzTraP2 26.3.1", "known_error": "In our tests on 28 metals, its plasma frequencies missed the measured ones by 13% in the median and were mostly too high, most of all in the magnets Fe and FeSn, at 1.7 and 2.6 times the measured."}, "notes": ["BoltzTraP2 interpolated the bands from 1513 irreducible k-points. The sums over the Fermi surface are at 300 K, without spin–orbit coupling, averaged over magnetic domains. The plasma frequency is Drude's, unscreened. All electrons are taken to have one mean free path λ, which isn't calculated. Correlations that make electrons heavier are left out.", "These are the figures of the magnetic order that is given, and can change much with that order.", "The remaining notes are on the crystal's structure and ground state.", "r²SCAN puts the magnetic metals Cr, Fe and Co too low in energy beside many of their compounds, so one that has been made can seem unstable, most of all where that element is among its competing phases.", "r²SCAN can give a metal moments that are too large, or that the real one lacks, and can choose the wrong order."], "caution": "The crystal's structure or ground state is in some doubt; see the notes after the results.", "structure": {"cell": {"a": 5.91}, "sites": [["Ti", "4a", 0, 0, 0], ["Co", "4c", 0.25, 0.25, 0.25], ["Cu", "4d", 0.75, 0.75, 0.75], ["Ga", "4b", 0.5, 0.5, 0.5]], "relaxed_in": "r²SCAN", "starting_structure": "a calculated one from the Open Quantum Materials Database"}, "values": {"plasma_frequency_eV": 2.0, "rms_fermi_velocity_1e5_m_per_s": 2.36, "resistivity_times_mean_free_path_1e-16_ohm_m2": 31.7}, "ground_state": {"method": "r²SCAN", "program": "dft", "energy_above_hull_meV_per_atom": 61, "magnetic_order": "antiferromagnetic"}, "notes_on_the_results": {"notes": ["On their own k-mesh, these sums have 0.36 states per eV and atom at the Fermi level.", "The remaining notes are on the crystal's structure and ground state.", "In its magnetic order, a distortion strains the crystal by up to 0.2% and shifts atoms by up to 0.02 Å, which is averaged out in the structure that is given."]}, "run_times": {"this_property": ["r²SCAN single point with band energies, 8 runs (8 atoms, 864 k-points, spin-polarised): from 19 s (bands at 98 k-points) to 44 s (bands at 756 k-points) on 16 vCPUs (AMD EPYC), summing to 4.0 min.", "BoltzTraP2, band interpolation and Boltzmann transport, 4 runs (8 atoms, 10 bands): from 5 s (98 irreducible k-points) to 26 s (1,513 irreducible k-points) on 4 vCPUs (AMD EPYC), summing to 45 s.", "Together these used 68 vCPU-minutes."]}}